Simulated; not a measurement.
{"formula": "TiRh2Sn2", "space_group": "Pmmn", "property": "Mössbauer parameters", "of": {"nucleus": "119Sn"}, "method": {"name": "r²SCAN", "program": "dft", "known_error": "In our tests its isomer shifts missed 27 measured ones by 0.12 mm/s on average, and its splittings were typically a quarter off, and too large for tin(II)."}, "notes": ["The parameters are for atoms at rest. Velocities are for the γ ray of 23.87 keV. The splitting has the sign of eQVzz, for the excited level's tabulated quadrupole moment Q of −132 mb (Stone, IAEA, INDC(NDS)-0833, 2021). A site's number counts its element's sites in the structure's order.", "The hyperfine field rests on the calculated magnetic order, leaves out its orbital and dipolar parts, and isn't given as a value. At Sb in Pd₂MnSb it was 15% too large (Phys. Rev. C 13, OSTI 7362589).", "The isomer shift is against CaSnO₃ or SnO₂, from the density at the nucleus by a straight line that is fitted to the measured shifts of 27 sites. How well it ranks similar crystals hasn't been tested.", "Spin–orbit coupling is left out, which can move the gradients at and beside Sn. In our tests it moved some heavy elements' by next to nothing, and Bi's in Bi₂Se₃ by over half.", "The gradients are those of the magnetic state, whose order, uneven filling of the orbitals or slight distortion can give a site a gradient or an asymmetry that the structure's symmetry forbids."], "caution": "The crystal's structure or ground state is in some doubt; see the notes after the results.", "structure": {"origin_choice": 2, "cell": {"a": 4.406, "b": 4.427, "c": 9.425}, "sites": [["Ti", "2a", 0.25, 0.25, 0.1709], ["Rh", "2b", 0.25, 0.75, 0.005], ["Rh", "2b", 0.25, 0.75, 0.679], ["Sn", "2a", 0.25, 0.25, 0.493], ["Sn", "2a", 0.25, 0.25, 0.8285]], "relaxed_in": "r²SCAN", "starting_structure": "a calculated one from the Alexandria database"}, "values": {"sites": {"Sn1": {"isomer_shift_mm_per_s": 1.8, "quadrupole_splitting_mm_per_s": 0.79, "Vzz_1e21_V_per_m2": -9.21, "asymmetry": 0.45, "Vzz_axis": "along c (towards a neighbouring Ti)", "contact_hyperfine_field_T": null}, "Sn2": {"isomer_shift_mm_per_s": 1.43, "quadrupole_splitting_mm_per_s": 1.13, "Vzz_1e21_V_per_m2": -13.5, "asymmetry": 0.17, "Vzz_axis": "along b", "contact_hyperfine_field_T": null}}, "mean_isomer_shift_mm_per_s": 1.62}, "ground_state": {"method": "r²SCAN", "program": "dft", "energy_above_hull_meV_per_atom": 21, "magnetic_order": "ferromagnetic", "kind_of_order_is_decided_in_this_method": false}, "notes_on_the_results": {"notes": ["At Sn1 the calculation gives a contact hyperfine field of −2.7 T, counted as positive along the crystal's net spin moment.", "At Sn2 the calculation gives a contact hyperfine field of +2.8 T, counted as positive along the crystal's net spin moment.", "By Löwdin's projections, Sn1's valence shell holds 1.39 s and 2.65 p electrons, of which the p orbital along the axis of Vzz holds 0.98 electrons, and the two across it 0.83 each on average; Sn2's valence shell holds 1.34 s and 2.92 p electrons, of which the p orbital along the axis of Vzz holds 1.07 electrons, and the two across it 0.93 each on average. These counts move charge from anions to cations, so they compare only between sites with like neighbours, and to about 0.03 electron. In our tests an imbalance of under 0.2 electron followed the gradient poorly. In a few test crystals an s electron was worth about +3.6 mm/s of shift, and a p electron −0.4.", "The remaining notes are on the crystal's structure and ground state.", "The magnetic order is undecided, since the lowest states are too close to rank with confidence. DFT often gives a metal weak moments that the real one lacks, so this one's may not be real."]}, "run_times": {"this_property": ["r²SCAN single point with electric field gradients, 2 runs (10 atoms, spin-polarised): 66 s (1,000 k-points) and 1.9 min (2,028 k-points) on 16 vCPUs (AMD EPYC).", "r²SCAN single point (10 atoms, 504 k-points, spin-polarised): 49 s on 16 vCPUs (AMD EPYC).", "Together these used 61 vCPU-minutes."]}}